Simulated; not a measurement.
{"formula": "HgAl2Te3Se", "space_group": "P1", "property": "electric field gradients and quadrupole couplings", "method": {"name": "r²SCAN+rVV10", "program": "dft", "known_error": "These runs use's own PAW data, which differ from the ground state's."}, "notes": ["The gradients are for atoms at rest. Vzz is the tensor's principal value of largest size. A coupling is the size of eQVzz/h, for the isotope's tabulated quadrupole moment Q (Stone, IAEA, INDC(NDS)-0833, 2021). A site's number counts its element's sites in the structure's order.", "Spin–orbit coupling is left out, which can move the gradients at and beside Hg and Te. In our tests it moved some heavy elements' by next to nothing, and Bi's in Bi₂Se₃ by over half.", "We haven't compared a gradient at Hg with measurement, so the known error doesn't cover it.", "The remaining notes are on the crystal's structure and ground state.", "The gap in r²SCAN+rVV10 is typically 20 to 30% too narrow, by our tests.", "With spin–orbit coupling a gap in r²SCAN+rVV10 is usually too narrow, so it needn't be nearer the real one than the gap without."], "values": {"sites": {"Hg": {"Vzz_1e21_V_per_m2": 9.84, "asymmetry": 0.55, "Vzz_axis": "towards a neighbouring Se", "isotope": "201Hg", "quadrupole_coupling_size_MHz": 92.1, "highest_NQR_line_MHz": 48.3}, "Al1": {"Vzz_1e21_V_per_m2": 0.6, "asymmetry": 0.8, "isotope": "27Al", "quadrupole_coupling_size_MHz": 2.12, "highest_NQR_line_MHz": 0.58}, "Al2": {"Vzz_1e21_V_per_m2": -0.64, "asymmetry": 0.67, "isotope": "27Al", "quadrupole_coupling_size_MHz": 2.28, "highest_NQR_line_MHz": 0.637}, "Te1": {"Vzz_1e21_V_per_m2": -23.8, "asymmetry": 0.04}, "Te2": {"Vzz_1e21_V_per_m2": -22.3, "asymmetry": 0.1}, "Te3": {"Vzz_1e21_V_per_m2": -22.8, "asymmetry": 0.14}, "Se": {"Vzz_1e21_V_per_m2": -14.7, "asymmetry": 0.31}}}, "structure": {"cell": {"a": 6.076, "b": 6.1, "c": 7.15, "alpha": 114.96, "beta": 113.85, "gamma": 91.15}, "sites": [["Hg", "1a", 0, 0, 0], ["Al", "1a", 0.2642, 0.7349, 0.4946], ["Al", "1a", 0.4974, 0.4957, 0.0179], ["Te", "1a", 0.1209, 0.5816, 0.7289], ["Te", "1a", 0.6145, 0.1437, 0.7284], ["Te", "1a", 0.8744, 0.8822, 0.291], ["Se", "1a", 0.4022, 0.3995, 0.2735]], "relaxed_in": "r²SCAN+rVV10", "starting_structure": "a calculated one from the Open Quantum Materials Database"}, "ground_state": {"method": "r²SCAN+rVV10", "program": "dft", "energy_above_hull_meV_per_atom": 19, "magnetic_order": "none"}, "run_times": {"this_property": ["r²SCAN+rVV10 single point with electric field gradients (7 atoms, 180 k-points): 36 s on 4 vCPUs (Intel Xeon)."]}}